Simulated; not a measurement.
{"series": "The Cu vacancy on CuAl2 (θ phase)", "what_changes": "the face", "about": "These values are gathered from the members' own records, and the series may have further members that aren't given here. A pair of members is compared in the methods that have both. The methods disagree on it if two put it in opposite orders, each by more than any stated margin, and it's otherwise too close to tell if one is within that margin. Signs are counted likewise. A percentage is null where the mean size is within the margin. Agreement between methods doesn't show that they're right.", "quantities": [{"quantity": "its migration barrier in the easiest direction, in eV", "methods_and_checks": ["Plane-wave DFT, on the structures of each member's meta-GGA, which began from a learned potential's search. PBEsol and RPBE are single points. A migration barrier is the highest saddle of the lowest route found on which the defect advances without end, over the lowest form that has the same atoms, which needn't lie on that route. The faces are bare and relaxed, and are ideal cuts unless a note says otherwise. A plane's energy here is the mean of an ideal cut's two sides, so a single face of another plane can be lower. This method missed its lab check. The main method differed from 11 measured barriers of a metal's own adatom, on faces of Al, Cu, Ir, Rh and W, by 22% on average (9 too high), and gave no value for 1 more. Our limit for passing is 20%. Vacancies, formation energies and compounds' faces are unchecked."], "members": [{"member": "(001)", "note": "Its cell has 96 sites. In r²SCAN the Cu vacancy on (001) rests at 0 K as Al vacancy and Al on Cu's site, which is 0.07 eV lower, and its barrier counts from there.", "r²SCAN": 0.45, "PBEsol": 0.5, "RPBE": 0.31}, {"member": "(211)", "note": "Its cell has 92 sites. In r²SCAN the Cu vacancy on (211) rests at 0 K as Al vacancy and Al on Cu's site, which is 0.02 eV lower, and its barrier counts from there. In r²SCAN the Al adatom on (211) forms for under 0.15 eV, so in equilibrium this face wouldn't stay as it was cut. In r²SCAN the Cu adatom on (211) forms for under 0.15 eV, so in equilibrium this face wouldn't stay as it was cut.", "r²SCAN": 1.78, "PBEsol": 1.74, "RPBE": 1.38}], "agreement": {"margin": 0.05, "all methods": {"on_each_member's_sign": {"agree": 2, "disagree": 0}, "on_each_pair's_order": {"agree": 1, "disagree": 0}}, "PBEsol against r²SCAN": {"on_each_member's_sign": {"agree": 2, "disagree": 0}, "on_each_pair's_order": {"agree": 1, "disagree": 0}, "mean_difference": 0.005, "mean_absolute_difference_as_percent_of_the_mean_size": 4.0, "mean_absolute_difference_in_changes_between_members_as_percent_of_their_mean_size": 6.8}, "RPBE against r²SCAN": {"on_each_member's_sign": {"agree": 2, "disagree": 0}, "on_each_pair's_order": {"agree": 1, "disagree": 0}, "mean_difference": -0.27, "mean_absolute_difference_as_percent_of_the_mean_size": 24.2, "mean_absolute_difference_in_changes_between_members_as_percent_of_their_mean_size": 19.5}}}, {"quantity": "its activation energy in the easiest direction, with its effective formation from the bulk at the exact composition, in eV", "methods_and_checks": ["Plane-wave DFT, on the structures of each member's meta-GGA, which began from a learned potential's search. PBEsol and RPBE are single points. A migration barrier is the highest saddle of the lowest route found on which the defect advances without end, over the lowest form that has the same atoms, which needn't lie on that route. The faces are bare and relaxed, and are ideal cuts unless a note says otherwise. A plane's energy here is the mean of an ideal cut's two sides, so a single face of another plane can be lower. This method missed its lab check. The main method differed from 11 measured barriers of a metal's own adatom, on faces of Al, Cu, Ir, Rh and W, by 22% on average (9 too high), and gave no value for 1 more. Our limit for passing is 20%. Vacancies, formation energies and compounds' faces are unchecked."], "members": [{"member": "(001)", "note": "Its cell has 96 sites. In r²SCAN the Cu vacancy on (001) rests at 0 K as Al vacancy and Al on Cu's site, which is 0.07 eV lower, and its barrier counts from there.", "r²SCAN": 1.3, "PBEsol": 1.4, "RPBE": 1.05}, {"member": "(211)", "note": "Its cell has 92 sites. In r²SCAN the Cu vacancy on (211) rests at 0 K as Al vacancy and Al on Cu's site, which is 0.02 eV lower, and its barrier counts from there. In r²SCAN the Al adatom on (211) forms for under 0.15 eV, so in equilibrium this face wouldn't stay as it was cut. In r²SCAN the Cu adatom on (211) forms for under 0.15 eV, so in equilibrium this face wouldn't stay as it was cut.", "r²SCAN": 2.28, "PBEsol": 2.24, "RPBE": 1.87}], "agreement": {"margin": 0.05, "all methods": {"on_each_member's_sign": {"agree": 2, "disagree": 0}, "on_each_pair's_order": {"agree": 1, "disagree": 0}}, "PBEsol against r²SCAN": {"on_each_member's_sign": {"agree": 2, "disagree": 0}, "on_each_pair's_order": {"agree": 1, "disagree": 0}, "mean_difference": 0.03, "mean_absolute_difference_as_percent_of_the_mean_size": 3.9, "mean_absolute_difference_in_changes_between_members_as_percent_of_their_mean_size": 14.3}, "RPBE against r²SCAN": {"on_each_member's_sign": {"agree": 2, "disagree": 0}, "on_each_pair's_order": {"agree": 1, "disagree": 0}, "mean_difference": -0.33, "mean_absolute_difference_as_percent_of_the_mean_size": 18.4, "mean_absolute_difference_in_changes_between_members_as_percent_of_their_mean_size": 16.3}}}]}